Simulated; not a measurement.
{"film": "amorphous Ga–Zn oxide (Ga:Zn = 1:1)", "defect": "one H in an oxygen vacancy", "method": "Plane-wave PAW DFT in VASP 6.6.1, with the potentials In_d, Ga_d_GW, Zn, O and H, at 450 eV, in a periodic amorphous cell of about 72 metal atoms, made self-consistent at the one k-point (¼, ¼, ¼). Each run begins with a rough one in PBEsol, which in a charged cell gives a BRMIX warning, as it starts from neutral atoms. Every run is a single point at a structure that r²SCAN relaxed in our DFT code, in a cell that a learned potential had quenched. A defect's structure is a minimum from a search about one site. It needn't be the lowest there, nor its charge the stable one. The cell has one defect for about 100 O, and a uniform background cancels any charge. Its O are matched to the perfect film's by the least movement, which also names any vacant site, and a distance from the defect is from the nearest of that site and its H. r²SCAN and LAK are meta-GGAs, and HSE06 is a screened hybrid. A hyperfine coupling, as ESR or ENDOR sees it, is between the cell's one unpaired electron and a nucleus, with the atoms at rest, scalar relativity and no spin–orbit coupling. It has an isotropic (Fermi contact) part and a dipolar one, and its principal values include both. The core's polarisation is included for O, and left out for the metals. The nuclear g-factors are 5.586 for ¹H, −0.758 for ¹⁷O, 1.231 for ¹¹⁵In, 1.344 for ⁶⁹Ga and 0.350 for ⁶⁷Zn, from PySCF's table. An atom's spin is that within its own sphere, so the atoms' spins add up to less than one, and H's small sphere holds only about 37% of a neutral H atom's. The spread is the share of the atoms over which the spin lies, by the participation ratio of their spins' sizes. The pattern's standard deviation is that in field of all the ESR lines together, resolved splittings included, from the couplings of all the cell's In, Ga and H, taken as those isotopes, over all directions, at a g of 2 and in a much greater field. It isn't one line's width, and where one nucleus gives most of it, ESR may see separate lines. In, Ga and Zn count as bonded to O within 2.65, 2.35 and 2.5 Å, and to H within 2.45, 2.2 and 2.25, and H to O within 1.3.", "film's_making": "The film is modelled by 8 cubic, periodic and stoichiometric cells of 162 atoms, with no surface and no hydrogen of their own. A learned potential cooled each from a melt, at 10 K/ps from 1,900 to 700 K, at no pressure. r²SCAN relaxed the cells to zero pressure, though a cube keeps a shear stress of about 1 GPa, and aged them: it put a vacancy (neutral, and +2) or a proton at each O, or a hydride beside each metal atom, relaxed, undid that and relaxed again, and kept any form that was over 0.04 eV lower with no O–O or metal–metal bond. A wider search can still find lower ones. A sputtered or ALD film isn't made so, and its structure may differ.", "known_errors": "Such a form is almost never the stable one, and many sites have none. Of about 2,100, 99% lay over the mean of the two neighbouring charges in HSE06, and a neutral H atom by 1.7 to 3.2 eV. In eight small radicals in r²SCAN, each element's largest principal values were on average within 3% of those of PySCF with all electrons. In another, whose spin lies in a p orbital of O, r²SCAN's isotropic part there was 50% too large, and HSE06's 4%. At a Zn with spin in its d shell, the core's term that is left out can exceed the isotropic coupling. In six defects' cells in r²SCAN, four k-points moved the largest isotropic coupling by at most 3%, though in three the gap closed, so a larger cell, which wasn't tried, might not hold the electron so. LAK's and HSE06's values are at r²SCAN's structure, and would differ at their own. No second code has repeated a film.", "lab_check": "Against the largest principal values at ten nuclei, of interstitial Zn in ZnSe, H in CaF₂, muonium in MgO and the radicals ZnH, GaO and InO, HSE06's median miss was 5%, with eight within 30%, which passes our bars of 15% and three quarters. r²SCAN's was 5%, and LAK's 6%. But the only Ga and In among them, in GaO and InO, were 46 and 68% too small in HSE06, 30 and 44% in r²SCAN, and 10 and 12% in LAK. We found no measured coupling of a vacancy, or in a film.", "series": "Hyperfine couplings: single H atoms in oxygen vacancies in amorphous Ga–Zn oxide (Ga:Zn = 1:1)", "cell": {"name": "cell 7, site 116", "atoms_with_no_defect": "Ga36 Zn36 O90", "side_Å": 12.69, "film's_density_g/cm³": 5.17}, "charge": "0", "hydrogen_is": "H on metal", "metals_about_the_vacant_site_in_the_perfect_film": "Ga2Zn", "atoms_within_4_Å_of_the_defect_or_described_below,_by_their_numbers_in_this_cell,_xyz_in_Å": "the vacant site: -0.62 0.27 -0.07; H 161: 0.00 0.00 0.00; Ga 8: 0.48 0.08 1.51; Ga 9: -2.03 1.48 -0.50; Zn 60: -0.35 -1.00 -1.59; O 122: -1.01 1.00 2.51; O 90: 1.22 -2.17 -1.35; O 76: 2.32 -1.00 1.28; O 102: 0.39 0.31 -2.79; O 156: -0.04 -1.37 2.60; O 74: 1.58 1.47 2.06; O 97: -1.87 3.01 0.59; O 125: -2.17 -1.80 -1.76; O 138: -2.19 1.77 -2.34; O 126: -3.72 0.87 0.08; Ga 24: 2.61 -2.13 -0.14; O 154: -0.72 -3.43 0.08; Ga 12: -0.62 1.73 -3.31; Ga 21: -1.67 2.71 2.39; Ga 35: -2.50 -2.98 -0.29; Zn 46: -4.00 -0.47 1.54; Ga 18: -1.38 -0.44 3.62; Zn 45: -0.26 -3.29 2.00; Zn 47: 3.32 0.60 2.09; Zn 53: -2.03 4.95 0.28; Zn 43: -3.60 2.83 -3.34", "about_this_form": ["In r²SCAN this form's highest filled level lies over the conduction edge or within 0.3 eV of it, so in a larger cell the band may take its electrons."], "electrons": "one more than O²⁻, OH⁻, H⁻ and H₂ need", "spin's_spread": {"r²SCAN": 0.029, "LAK": 0.028, "HSE06": 0.025}, "atom_with_the_most_spin_in_its_sphere": {"r²SCAN": "Ga 9", "LAK": "Ga 9", "HSE06": "Ga 9"}, "nuclei,_which_are_any_H_and_the_atoms_with_the_most_spin_or_contact_density": [{"nucleus": "¹H of atom 161", "neighbours_(and_how_many_O_each_metal_has)": "Ga at 1.59 Å (4 O), Zn at 1.91 Å (3 O); nearest O at 2.83 and 2.83 Å", "spin_in_s,_p_and_d": {"r²SCAN": "0.013 0.003 0.000", "LAK": "0.013 0.003 0.000", "HSE06": "0.011 0.003 0.000"}, "isotropic_coupling_MHz": {"r²SCAN": 53.6, "LAK": 52.8, "HSE06": 44.4}, "principal_values_MHz": {"r²SCAN": [44.7, 46.8, 69.3], "LAK": [43.6, 45.6, 69.2], "HSE06": [34.6, 36.9, 61.5]}}, {"nucleus": "⁶⁹Ga of atom 9", "neighbours": "O at 1.87, 1.89 and 1.89 Å; nearest metal Zn at 3.07 Å", "from_the_defect_Å": 1.91, "in_the_perfect_film": "O at 1.84, 1.84, 1.86 and 1.87 Å; nearest metal Zn at 3.13 Å", "moved_from_there_Å": 0.12, "spin_in_s,_p_and_d": {"r²SCAN": "0.173 0.107 0.002", "LAK": "0.182 0.109 -0.001", "HSE06": "0.184 0.111 0.005"}, "isotropic_coupling_MHz": {"r²SCAN": 3445, "LAK": 3685, "HSE06": 3635}, "principal_values_MHz": {"r²SCAN": [3378, 3379, 3577], "LAK": [3612, 3613, 3832], "HSE06": [3564, 3565, 3778]}}, {"nucleus": "¹⁷O of atom 138", "neighbours_(and_how_many_O_each_metal_has)": "Ga at 1.84 Å (4 O), Ga at 1.87 Å (3 O), Zn at 2.03 Å (4 O)", "from_the_defect_Å": 3.14, "in_the_perfect_film": "Ga at 1.84 Å (4 O), Ga at 1.85 Å (4 O), Zn at 2.07 Å (4 O)", "moved_from_there_Å": 0.15, "spin_in_s,_p_and_d": {"r²SCAN": "0.011 0.061 0.000", "LAK": "0.010 0.066 0.000", "HSE06": "0.012 0.061 0.000"}, "isotropic_coupling_MHz": {"r²SCAN": -99, "LAK": -98, "HSE06": -103}, "principal_values_MHz": {"r²SCAN": [-86, -87, -124], "LAK": [-86, -86, -123], "HSE06": [-89, -91, -129]}}, {"nucleus": "⁶⁹Ga of atom 8", "neighbours": "O at 1.86, 1.88, 2.01 and 2.14 Å; H at 1.59 Å; nearest metal Ga at 2.86 Å", "from_the_defect_Å": 1.59, "in_the_perfect_film": "O at 1.83, 1.86, 1.89, 1.99 and 2.22 Å; nearest metal Ga at 2.87 Å", "moved_from_there_Å": 0.24, "spin_in_s,_p_and_d": {"r²SCAN": "0.028 0.024 0.003", "LAK": "0.028 0.025 0.003", "HSE06": "0.028 0.024 0.003"}, "isotropic_coupling_MHz": {"r²SCAN": 550, "LAK": 549, "HSE06": 553}, "principal_values_MHz": {"r²SCAN": [533, 534, 582], "LAK": [532, 533, 583], "HSE06": [537, 538, 586]}}, {"nucleus": "¹⁷O of atom 126", "neighbours_(and_how_many_O_each_metal_has)": "Ga at 1.89 Å (3 O), Zn at 1.99 Å (4 O), Zn at 1.99 Å (4 O), Zn at 2.11 Å (4 O)", "from_the_defect_Å": 3.16, "in_the_perfect_film": "Ga at 1.87 Å (4 O), Zn at 1.99 Å (4 O), Zn at 2.00 Å (4 O), Zn at 2.11 Å (4 O)", "moved_from_there_Å": 0.08, "spin_in_s,_p_and_d": {"r²SCAN": "0.009 0.039 0.000", "LAK": "0.008 0.045 0.000", "HSE06": "0.009 0.040 0.000"}, "isotropic_coupling_MHz": {"r²SCAN": -81.0, "LAK": -79.1, "HSE06": -82.1}, "principal_values_MHz": {"r²SCAN": [-72.7, -72.9, -97.5], "LAK": [-70.6, -70.7, -96.1], "HSE06": [-73.2, -73.6, -99.6]}}, {"nucleus": "⁶⁷Zn of atom 43", "neighbours": "O at 1.89, 1.93, 1.97 and 2.03 Å; nearest metal Zn at 2.96 Å", "from_the_defect_Å": 5.11, "in_the_perfect_film": "O at 1.88, 1.93, 1.99 and 2.07 Å; nearest metal Zn at 2.95 Å", "moved_from_there_Å": 0.1, "spin_in_s,_p_and_d": {"r²SCAN": "0.004 0.004 0.004", "LAK": "0.003 0.004 0.004", "HSE06": "0.003 0.004 0.003"}, "isotropic_coupling_MHz": {"r²SCAN": 16.3, "LAK": 14.5, "HSE06": 14.6}, "principal_values_MHz": {"r²SCAN": [14.8, 15.8, 18.5], "LAK": [13.0, 13.9, 16.7], "HSE06": [13.3, 13.9, 16.6]}}, {"nucleus": "⁶⁷Zn of atom 53", "neighbours": "O at 1.92, 1.93, 1.97 and 2.02 Å; nearest metal Ga at 2.93 Å", "from_the_defect_Å": 4.9, "in_the_perfect_film": "O at 1.92, 1.92, 1.98 and 2.01 Å; nearest metal Ga at 2.91 Å", "moved_from_there_Å": 0.03, "spin_in_s,_p_and_d": {"r²SCAN": "0.004 0.003 0.002", "LAK": "0.003 0.003 0.002", "HSE06": "0.003 0.003 0.001"}, "isotropic_coupling_MHz": {"r²SCAN": 17.1, "LAK": 15.4, "HSE06": 15.1}, "principal_values_MHz": {"r²SCAN": [16.2, 16.8, 18.4], "LAK": [14.4, 15.1, 16.7], "HSE06": [14.3, 14.8, 16.4]}}], "ESR_pattern's_standard_deviation_mT": {"whole": {"r²SCAN": 139.4, "LAK": 148.9, "HSE06": 146.9}, "without_the_nucleus_that_adds_most": {"r²SCAN": 22.1, "LAK": 22.0, "HSE06": 22.2}}, "run_times": ["r²SCAN single point with spin, and hyperfine couplings, in VASP (162 atoms): 1,150 s on 16 vCPUs (Intel Xeon).", "LAK single point with spin, and hyperfine couplings, in VASP (162 atoms): 3,270 s on 16 vCPUs (AMD EPYC).", "HSE06 single point with spin, and hyperfine couplings, in VASP (162 atoms): 3,233 s on 32 vCPUs (Intel Xeon)."]}